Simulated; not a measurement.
{"formula": "TiCoPdSn", "space_group": "I-4m2", "property": "relaxed structure and formation energy", "method": {"name": "r²SCAN", "program": "dft", "known_error": "On magnetic metals in our tests, it missed measured formation enthalpies by 0.08 eV per atom and volumes by 2% on average. Its competing phases and elements may have used any of our builds. Put on one zero, their energies agreed within 0.13 meV per atom in nine of ten, but about one magnetic run in fifty ended in another state."}, "notes": ["A learned potential took the relaxation's first steps, and DFT finished it. No distortion of lower symmetry was looked for, except any that an order of spins or orbitals brings, so the crystal may be unstable against one.", "The values with spin–orbit coupling rest on a further run, with no atom moved and the spins started along c. All the others leave it out.", "The hull is built from a list of measured and predicted phases of these elements, in the same method. Most of those were relaxed by a learned potential and then loosely by DFT, which in a few left the potential's cell as it was.", "In our tests the cohesive energies of 22 transition metals missed by 0.4 eV per atom on average, and a compound carries its elements' errors in proportion.", "The states at the Fermi level are averaged over about 0.1 eV.", "Our list of phases has no other structure of this formula, so none was compared.", "r²SCAN puts the magnetic metals Cr, Fe and Co too low in energy beside many of their compounds, so one that has been made can seem unstable, most of all where that element is among its competing phases. In our tests, the formation energies of CoSb, Co₂P, Zr₂Co, HfCo₂, FeGe, FeSi and Cr₃Si lay about 0.1 to 0.2 eV per atom above measured ones, but those of Pt's alloys with Cr or Fe (CrPt₃, FePt, FePt₃ and Fe₃Pt) lay about as far below. r²SCAN puts grey tin, the reference for Sn, about 0.1 eV per atom too far below white tin, the metal (against the real difference in Mehl et al., arXiv:2010.07168). So a metal's formation energy can be about 0.1 eV too high for each Sn atom, as our fit to measured intermetallics also finds, with a wide scatter. That changes its energy above the hull only where elemental Sn is a competing phase.", "r²SCAN can give a metal moments that are too large, or that the real one lacks, and can choose the wrong order."], "values": {"formation_energy_eV_per_atom": -0.409, "energy_above_hull_meV_per_atom": 94, "cohesive_energy_eV_per_atom": 4.6, "band_gap_eV": 0.0, "states_at_fermi_level_per_eV_per_atom": 0.39, "unenhanced_sommerfeld_coefficient_mJ_per_K2_per_mol_of_atoms": 0.93, "density_g_per_cm3": 8.94, "volume_Å3_per_atom": 15.41, "magnetic_order": "ferromagnetic", "kind_of_order_is_decided_in_this_method": true, "net_moment_μB_per_formula_unit": 1.23, "formation_energy_with_spin_orbit_eV_per_atom": -0.406, "band_gap_with_spin_orbit_eV": 0.0, "states_at_fermi_level_with_spin_orbit_per_eV_per_atom": 0.4, "dimensions_of_bonding": 3, "is_polar": false, "nearest_neighbours_Å": {"Co–Sn": 2.73, "Ti–Co": 2.73, "Ti–Pd": 2.73}, "neighbours": {"Ti": "4 Co at 2.73 Å, 4 Pd at 2.73 Å and 4 Sn at 2.96 Å [cuboctahedron]", "Co": "4 Ti at 2.73 Å, 4 Sn at 2.73 Å and 4 Pd at 2.96 Å [cuboctahedron]", "Pd": "4 Ti at 2.73 Å, 4 Sn at 2.73 Å and 4 Co at 2.96 Å [cuboctahedron]", "Sn": "4 Co at 2.73 Å, 4 Pd at 2.73 Å and 4 Ti at 2.96 Å [cuboctahedron]"}, "lowest_mixture_of_other_formulas": [{"formula": "Co2TiSn", "space_group": "Fm-3m", "share_of_atoms": 0.5, "formation_energy_eV_per_atom": -0.373, "structure_is_from": "the Materials Project"}, {"formula": "TiPd3Sn", "space_group": "Cmcm", "share_of_atoms": 0.312, "formation_energy_eV_per_atom": -0.63, "structure_is_from": "Alexandria"}, {"formula": "TiPdSn", "space_group": "F-43m", "share_of_atoms": 0.188, "formation_energy_eV_per_atom": -0.635, "structure_is_from": "the Materials Project"}], "energy_above_that_mixture_meV_per_atom": 94}, "structure": {"cell": {"a": 4.188, "c": 7.027}, "sites": [["Ti", "2a", 0, 0, 0], ["Co", "2c", 0, 0.5, 0.25], ["Pd", "2d", 0, 0.5, 0.75], ["Sn", "2b", 0, 0, 0.5]], "relaxed_in": "r²SCAN", "before_relaxation": {"source": "a calculated one from the Alexandria database", "space_group": "I-4m2", "cell": {"a": 4.158, "c": 7.186}, "sites": [["Ti", "2a", 0, 0, 0], ["Co", "2c", 0, 0.5, 0.25], ["Pd", "2d", 0, 0.5, 0.75], ["Sn", "2b", 0, 0, 0.5]]}}, "notes_on_the_results": {"notes": ["The formation energy is relative to ω-Ti (lower in r²SCAN than its usual form), ferromagnetic fcc Co (lower in r²SCAN than its usual form), fcc Pd (ferromagnetic in r²SCAN, unlike the real metal; the moments lower that metal by about 10 meV per Pd atom) and grey Sn."]}, "run_times": {"relaxation_and_ground_state": ["The learned potential PET-OMat, first guess at the structure, which DFT may not use (4 atoms): 6 s on 4 vCPUs (Intel Xeon).", "r²SCAN single point, 8 runs: from 7 s (4 atoms, 144 k-points, spin-polarised) to 30 s (8 atoms, 432 k-points, spin-polarised, light settings) on 4 vCPUs, summing to 1.9 min.", "r²SCAN single point, 6 runs (spin-polarised): from 11 s (16 atoms, 200 k-points, light settings) to 26 s (16 atoms, 216 k-points, light settings) on 16 vCPUs, summing to 2.0 min.", "r²SCAN relaxation (4 atoms, 600 k-points, spin-polarised, 6 steps): 21 s on 4 vCPUs (AMD EPYC).", "r²SCAN relaxation, 3 runs (spin-polarised): from 17 s (8 atoms, 320 k-points, 5 steps) to 19 s (8 atoms, 288 k-points, 6 steps) on 16 vCPUs (AMD EPYC), summing to 55 s.", "r²SCAN single point with band energies (4 atoms, 3,456 k-points, bands at 301 k-points, spin-polarised): 19 s on 16 vCPUs (Intel Xeon).", "r²SCAN single point with density of states (4 atoms, 14×14×14 k-mesh, spin-polarised): 12 s on 16 vCPUs (AMD EPYC).", "r²SCAN+SOC single point with density of states (4 atoms, 14×14×14 k-mesh): 62 s on 16 vCPUs (Intel Xeon).", "Together these used 80 vCPU-minutes."]}}